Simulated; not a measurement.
{"film": "amorphous Ta₃N₅", "gas": "H₂O", "method": "Plane-wave PAW DFT in VASP 6.6.1, at Γ, in fixed periodic cells with one neutral molecule or atom of the gas. The learned potential PET-MAD-S 1.6, with D3, proposed the sites and paths, and chose the optimiser's steps. Any structure here was then relaxed on r²SCAN+rVV10's own forces, with a cutoff of 400 eV and VASP's standard PAW datasets for most non-metals. Those settings also gave the vibrations, and leave multiple bonds such as N₂'s about 1% too long. Energies are single points at those structures, with more accurate datasets and a cutoff of 600 eV, in r²SCAN+rVV10, rev-vdW-DF2, PBE0-D3(BJ) and r²SCAN. The last lacks long-range dispersion, and any of them may prefer another site or path than the first's. Spin is assumed to be absent. Energies have no zero-point or thermal term, unless they say so.", "cells": "The film is modelled by 5 periodic cells, with no surface, which were chosen from 8 for a low energy and a wide gap. They were quenched from the melt, with springs to keep hot anions from pairing: 3 by the learned potential NEP89, under 1 GPa, at a median of about 40 K/ps and 2 by the learned potential PET-MAD-S 1.6 at a median of about 300 K/ps. The learned potential PET-MAD-S 1.6 then annealed each briefly and kept whichever of 230 or more local disturbances lowered it, and r²SCAN+rVV10 relaxed it to zero stress. This case tried 5 of them, with their atoms relaxed again in VASP.", "check_against_measurements": "This case has no verdict of its own. r²SCAN+rVV10's medians, with zero-point energy, were compared with measurements by marks that were set beforehand. For He, Ne, H₂, O₂, Ar and N₂ in plain, melt-quenched amorphous SiO₂ they're 0.07 eV from silica glass's heats of solution on average, and five bind too strongly. That passes the mark of 0.1 eV, but is 64% of their mean size, so it shows little more than that they're small. SiO₂ of ordinary density that was built by bond switching does the same.", "known_errors": "These are in r²SCAN+rVV10, with percentages of the values' mean size. A case's cells scatter by 0.12 eV (33%) on average, as a standard deviation, so a median of five is itself rough. In cells of 22 films, nearly all of light elements, eight k-points, relaxing at the final settings, or single points in a second code (our DFT code) each moved the value by at most 0.006 eV (under 2%) on average, as did eight copies of the cell with one molecule, in the learned potential. A harder search from another seed found a site more than 0.05 eV lower in 1 of 30 cells, by 0.38 eV (57% of that one).", "film_alone": {"atoms_in_a_cell": {"N": 70, "Ta": 42}, "density_g_per_cm3": 10.25, "median_gap_at_Γ_eV": {"r²SCAN+rVV10": 1.62, "rev-vdW-DF2": 1.36, "PBE0-D3(BJ)": 3.0, "r²SCAN": 1.63}}, "definitions": "A cell's energy of solution is that of moving one molecule or atom from the vacuum to the lowest site found in that cell, and is negative where it binds. The gas has to stay whole, with no new covalent bond, though it may bind to a metal's ion, and H₂O, NH₃, HF and H₂ to any cation. The potential relaxed it from dozens of starts in each cell, and r²SCAN+rVV10 from the lowest few of those. A real film also has rare sites that cells so small lack, which could hold the first of a gas more tightly. The gas's vibrations are harmonic, with the film held. One whose force constant is negative or under 0.05 eV/Å² is listed as soft, and is raised to that wherever it's used. The film's strain energy is that of its atoms as they stand, with the gas taken away, minus the relaxed film's. Two of the film's atoms count as bonded up to 0.33 Å beyond their covalent radii's sum, but not a metal to a metal, Si or Ge, nor two cations that only share an edge. A bond is listed as broken or made only if their distance also changes by more than 0.5 Å.", "cells_with_a_value": 5, "doubts": ["Some of these results are doubtful; see the notes after them."], "free_gas_in_r²SCAN+rVV10": {"bonds_Å": [0.964, 0.965], "wavenumbers_per_cm": [1610, 3790, 3910]}, "median_energy_of_solution_eV": {"r²SCAN+rVV10": -0.64, "rev-vdW-DF2": -0.52, "PBE0-D3(BJ)": -0.53, "r²SCAN": -0.31}, "methods_with_dispersion_agree": {"on_the_sign": true, "spread_eV": 0.12, "as_a_percent_of_r²SCAN+rVV10's": 19}, "r²SCAN+rVV10's_median_with_the_gas's_zero-point_energy_eV": -0.54, "by_cell": {"cell 1": {"energy_above_the_free_gas_eV": {"r²SCAN+rVV10": -0.49, "rev-vdW-DF2": -0.28, "PBE0-D3(BJ)": -0.5, "r²SCAN": -0.19}, "r²SCAN+rVV10": {"zero-point_energy_above_the_free_gas's_eV": 0.1, "gas's_wavenumbers_per_cm": [210, 270, 380, 600, 710, 850, 1590, 2780, 3490], "gas's_bonds_Å": [0.983, 1.016], "nearest_contacts_Å": "H···N 1.71, O···Ta 2.31, H···N 2.33, H···N 2.36, H···Ta 2.46, H···N 2.47", "gas's_Bader_charge": -0.03, "from_its_centre_to_the_untouched_film's_nearest_atom_Å": 2.25, "film's_largest_move_Å": "N 0.51", "film's_strain_energy_eV": 0.65, "film's_bonds_changed": "none", "gas's_atoms_from_its_centre_Å": "O 0.02 0.04 0.06; H 0.16 -0.94 -0.17; H -0.44 0.39 -0.74", "film's_atoms_within_4_Å_of_that_centre": "Ta 1.73 1.35 0.89; N 1.28 1.93 -1.05; N -0.63 -2.46 -0.15; Ta -1.61 -1.63 1.39; N -2.67 -0.29 0.10; N 2.46 -0.42 1.04; N -1.65 0.07 2.54; Ta -2.45 1.36 1.26; N -1.73 2.61 -0.20; N 0.25 -2.03 2.49; N 1.20 1.16 2.76; N -1.73 0.62 -2.69; N 1.81 -0.48 -2.92; Ta 0.04 3.39 -0.87; Ta 1.69 -0.75 2.99; Ta -3.09 -0.42 -1.82; N 0.68 3.44 1.11; Ta 2.39 1.46 -2.58; N 1.89 -3.33 0.33; N -1.47 2.57 2.55"}}, "cell 2": {"energy_above_the_free_gas_eV": {"r²SCAN+rVV10": -0.58, "rev-vdW-DF2": -0.49, "PBE0-D3(BJ)": -0.5, "r²SCAN": -0.24}, "r²SCAN+rVV10": {"zero-point_energy_above_the_free_gas's_eV": 0.12, "gas's_wavenumbers_per_cm": [180, 290, 330, 390, 700, 750, 1550, 3480, 3610], "gas's_bonds_Å": [0.977, 0.984], "nearest_contacts_Å": "H···N 2.20, H···N 2.21, O···Ta 2.32, H···N 2.44, O···N 2.49, H···N 2.53", "gas's_Bader_charge": 0.01, "from_its_centre_to_the_untouched_film's_nearest_atom_Å": 2.33, "film's_largest_move_Å": "N 0.20", "film's_strain_energy_eV": 0.46, "film's_bonds_changed": "none", "gas's_atoms_from_its_centre_Å": "O -0.03 -0.01 -0.06; H 0.93 0.10 0.16; H -0.49 0.00 0.80", "film's_atoms_within_4_Å_of_that_centre": "Ta -0.62 1.92 -1.22; N -0.29 2.42 0.60; N 0.76 0.69 -2.32; N -2.69 -0.03 0.61; N 1.25 -2.31 -1.40; N -1.18 -2.73 0.24; Ta 0.49 -1.16 -2.77; N 2.08 -1.65 1.56; N 2.76 1.15 0.77; N 0.93 0.72 2.90; N -1.58 -1.26 -2.41; N -2.31 1.21 -2.26; Ta -3.23 -0.30 -1.22; Ta 0.73 -3.39 0.14; Ta -2.51 -1.87 1.60; Ta 0.07 2.43 2.61; N -1.82 -0.91 3.12; Ta 2.80 0.12 2.54; N 0.40 3.43 -1.86"}}, "cell 3": {"energy_above_the_free_gas_eV": {"r²SCAN+rVV10": -0.64, "rev-vdW-DF2": -0.57, "PBE0-D3(BJ)": -0.53, "r²SCAN": -0.31}, "r²SCAN+rVV10": {"zero-point_energy_above_the_free_gas's_eV": 0.11, "gas's_wavenumbers_per_cm": [180, 310, 410, 620, 840, 960, 1530, 3080, 3100], "gas's_bonds_Å": [0.999, 0.999], "nearest_contacts_Å": "H···N 1.85, H···N 1.88, O···Ta 2.29, H···N 2.37, O···N 2.48, H···N 2.52", "gas's_Bader_charge": -0.04, "from_its_centre_to_the_untouched_film's_nearest_atom_Å": 2.36, "film's_largest_move_Å": "N 0.39", "film's_strain_energy_eV": 0.59, "film's_bonds_changed": {"made": {"Ta–N": 1}}, "gas's_atoms_from_its_centre_Å": "O -0.03 0.01 0.05; H -0.35 -0.59 -0.68; H 0.88 0.35 -0.18", "film's_atoms_within_4_Å_of_that_centre": "Ta -0.39 -0.93 2.11; N -1.36 0.94 1.93; N 0.23 -2.43 0.95; N 2.19 1.32 -1.04; N 1.51 -1.36 -1.94; N -1.47 -1.34 -1.99; N 1.05 0.40 2.67; N -1.19 2.32 -1.46; Ta -2.06 2.11 0.46; N -0.18 0.45 -3.08; N -3.03 0.68 -0.60; Ta 0.66 2.27 -2.14; Ta -2.14 0.51 -2.35; Ta 1.46 -2.91 -0.67; Ta 0.15 2.13 2.73; Ta 3.09 -0.27 -1.68; N -0.43 3.30 1.18; N 3.17 -1.75 -0.10; Ta 0.14 -1.72 -3.35"}}, "cell 4": {"energy_above_the_free_gas_eV": {"r²SCAN+rVV10": -0.66, "rev-vdW-DF2": -0.52, "PBE0-D3(BJ)": -0.66, "r²SCAN": -0.34}, "r²SCAN+rVV10": {"zero-point_energy_above_the_free_gas's_eV": 0.08, "gas's_wavenumbers_per_cm": [290, 310, 470, 810, 920, 1000, 1540, 2560, 2660], "gas's_bonds_Å": [1.02, 1.024], "nearest_contacts_Å": "H···N 1.62, H···N 1.65, O···Ta 2.16, H···N 2.42, H···Ta 2.49, O···N 2.61", "gas's_Bader_charge": -0.06, "from_its_centre_to_the_untouched_film's_nearest_atom_Å": 2.05, "film's_largest_move_Å": "N 0.64", "film's_strain_energy_eV": 0.75, "film's_bonds_changed": {"made": {"Ta–N": 1}}, "gas's_atoms_from_its_centre_Å": "O -0.05 -0.04 0.01; H 0.80 -0.38 -0.45; H 0.02 0.96 0.24", "film's_atoms_within_4_Å_of_that_centre": "Ta -0.46 -1.07 1.87; N -0.11 2.48 0.79; N 1.90 -1.13 -1.41; N 1.45 -1.54 1.56; N -2.17 -1.32 0.82; N -1.99 1.50 -1.45; N 2.57 1.10 0.89; Ta -2.92 0.37 -0.18; N -0.63 0.53 2.90; N 0.26 0.17 -3.05; N -0.19 -3.06 -1.02; Ta 1.79 2.69 -0.04; N 0.33 2.84 -1.65; Ta 0.43 -2.05 -2.73; Ta -2.13 -2.59 -0.78; N -1.58 -1.70 -2.60; Ta -0.72 1.78 -3.05; Ta 2.24 0.12 -2.87; Ta -1.34 2.49 2.37; N -3.03 1.60 1.45; N 2.77 1.83 -1.77; Ta 3.22 -0.78 1.87; Ta -1.34 3.57 -0.48"}}, "cell 5": {"energy_above_the_free_gas_eV": {"r²SCAN+rVV10": -1.45, "rev-vdW-DF2": -1.25, "PBE0-D3(BJ)": -1.45, "r²SCAN": -1.16}, "r²SCAN+rVV10": {"zero-point_energy_above_the_free_gas's_eV": 0.09, "gas's_wavenumbers_per_cm": [150, 270, 450, 620, 800, 940, 1540, 2430, 3520], "gas's_bonds_Å": [0.981, 1.029], "nearest_contacts_Å": "H···N 1.54, O···Ta 2.19, H···N 2.26, H···N 2.38, H···Ta 2.75, H···Ta 2.76", "gas's_Bader_charge": -0.03, "from_its_centre_to_the_untouched_film's_nearest_atom_Å": 2.43, "film's_largest_move_Å": "Ta 0.18", "film's_strain_energy_eV": 0.39, "film's_bonds_changed": "none", "gas's_atoms_from_its_centre_Å": "O -0.06 0.02 0.00; H 0.67 0.39 -0.55; H 0.29 -0.76 0.57", "film's_atoms_within_4_Å_of_that_centre": "Ta -2.07 0.88 -0.06; N 0.67 -1.95 1.47; N -0.93 1.71 -1.72; N -2.62 0.04 1.61; N -2.64 -0.68 -1.46; N -1.67 2.44 1.09; N 2.51 0.60 -1.85; N 2.20 -2.10 -1.16; Ta -1.03 0.44 -3.22; N -0.59 0.45 3.34; Ta 0.81 -0.86 3.27; Ta -0.69 -3.32 0.82; N -0.59 -1.58 -3.07; N -1.20 -3.14 -1.02; Ta 0.73 -2.98 -2.00; N 2.61 0.34 2.77; Ta 2.35 -2.90 0.89"}}}, "notes_on_the_results": {"doubts": ["The gas broke up or bonded to the film in 329 of the learned potential's 590 relaxations to a site. Those runs are left out. Many starts force it into tight places, so that share isn't a likelihood. Such a reaction could hold it more tightly, or carry it through in another form."]}, "run_times": ["r²SCAN+rVV10 relaxation and vibrations of the free gas, in VASP (3 atoms): 507 s on 16 vCPUs (Intel Xeon).", "single points in r²SCAN+rVV10, then rev-vdW-DF2, then r²SCAN, then PBE0-D3(BJ), in VASP, 11 runs (3 to 115 atoms): 158 to 7,611 s each on 16 vCPUs (AMD EPYC, Intel Xeon).", "r²SCAN+rVV10 relaxation of the film alone, in VASP, 8 runs (112 atoms): 568 to 14,136 s each on 16 vCPUs (AMD EPYC, Intel Xeon).", "the search for sites and paths with the learned potential PET-MAD-S 1.6, 5 runs (115 atoms): 620 to 3,142 s each on 16 vCPUs (AMD EPYC, Intel Xeon).", "r²SCAN+rVV10 relaxation of the gas at a site, in VASP, 10 runs (115 atoms): 632 to 1,731 s each on 16 vCPUs (AMD EPYC, Intel Xeon).", "single points in r²SCAN+rVV10, in VASP, 5 runs (112 atoms): 808 to 1,414 s each on 16 vCPUs (AMD EPYC, Intel Xeon).", "r²SCAN+rVV10 vibrations of the gas in the held film, in VASP, 5 runs (115 atoms): 1,619 to 2,322 s each on 16 vCPUs (AMD EPYC)."]}